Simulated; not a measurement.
{"formula": "RbEuIrH6", "space_group": "F-43m", "property": "Mössbauer parameters", "of": {"nucleus": "151Eu"}, "method": {"name": "r²SCAN", "program": "dft", "known_error": "In our tests its isomer shifts missed 26 measured ones by 1.3 mm/s on average, of a range of 14."}, "notes": ["The parameters are for atoms at rest. Velocities are for the γ ray of 21.54 keV.", "The isomer shift is against EuF₃, from the density at the nucleus by a straight line that is fitted to the measured shifts of 26 sites. It spreads the shifts of Eu(II) about half as widely again as they are measured. For Eu(III) it has held only in oxides and a fluoride. Beside Cl and Br, r²SCAN left that ion partly divalent, and its shift 4 mm/s too low.", "The line was fitted to shifts from −13.6 to +0.8 mm/s, so one outside that range may be further off.", "The values leave out spin–orbit coupling.", "The remaining notes are on the crystal's structure and ground state.", "r²SCAN can make the volume of a compound of divalent Eu 5% too small.", "r²SCAN puts europium's filled 4f states too high, so the real gap may be much wider than r²SCAN's.", "With spin–orbit coupling a gap in r²SCAN is usually too narrow, so it needn't be nearer the real one than the gap without.", "r²SCAN can choose the wrong magnetic order, or give one to a crystal that really has none."], "structure": {"cell": {"a": 7.87}, "sites": [["Rb", "4a", 0, 0, 0], ["Eu", "4b", 0.5, 0.5, 0.5], ["Ir", "4c", 0.25, 0.25, 0.25], ["H", "24g", 0.0368, 0.25, 0.25]], "relaxed_in": "r²SCAN", "starting_structure": "a calculated one, made by putting other elements into a structure from the Materials Project or the Crystallography Open Database and relaxing it with the learned potential PET-OMat"}, "values": {"sites": {"Eu": {"isomer_shift_mm_per_s": -13.8, "quadrupole_coupling_mm_per_s": 0}}}, "ground_state": {"method": "r²SCAN", "program": "dft", "energy_above_hull_meV_per_atom": 10, "magnetic_order": "ferromagnetic"}, "notes_on_the_results": {"notes": ["No hyperfine field is given, since in our tests at Eu and Gd its contact part was 3 to 8 times the whole measured field."]}, "run_times": {"this_property": ["r²SCAN single point with electric field gradients (9 atoms, 8×8×8 k-mesh, spin-polarised): 21 s on 4 vCPUs (Intel Xeon)."]}}